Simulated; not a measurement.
{"formula": "ZrSi2O6", "space_group": "C2/c", "property": "point defect", "of": {"defect": "Si on Zr's site"}, "method": {"name": "DD-RSH-CAM supercell at one k-point, with the atoms held where r²SCAN left them after a search in PBEsol, and corrected for its size", "program": "VASP 6.6.1, with our DFT code for the band gap and the permittivities, and pydefect 0.10.1 for the correction"}, "notes": ["Charges from +2 to −2 were calculated, in a supercell of 72 atoms whose images lie 9.9 Å apart. There, at one mean-value k-point, away from Γ, VASP relaxed 18 defect structures with PBEsol, and then, with r²SCAN, the best at each charge that the defect held. A relaxation stops, often at its first step in the second functional, once it is predicted to gain under 4 meV more in the first or 8 meV in the second, and that gain is counted. One that runs out of steps may have up to 50 meV left. The size correction (after Kumagai and Oba) uses a static permittivity of 6.6 to 8.1 by axis.", "An electron that might trap itself beside it wasn't sought. This Si has no valence electron left to give once the defect's charge is 0, so at +2 the further holes are on the host's atoms. Only the nearest neighbours are listed, so longer bonds may be left out.", "The remaining notes are on the crystal's structure and ground state.", "The gap in r²SCAN is typically 20 to 30% too narrow, by our tests."], "caution": "Some of these results are doubtful; see the notes after them.", "structure": {"cell": {"a": 9.901, "b": 9.202, "c": 5.373, "beta": 109.2}, "sites": [["Zr", "4e", 0, 0.1175, 0.25], ["Si", "8f", 0.2011, 0.4208, 0.2432], ["O", "8f", 0.1228, 0.0643, 0.6418], ["O", "8f", 0.1447, 0.2553, 0.2124], ["O", "8f", 0.1442, 0.4998, 0.9595]], "relaxed_in": "r²SCAN", "starting_structure": "a calculated one from the Alexandria database"}, "values": {"host_band_gap_eV": 9.17, "stable_charges": null, "transition_levels": [{"charges": "+2/+1", "above_valence_band_eV": 0.9, "below_conduction_band_eV": 8.28}, {"charges": "+1/0", "above_valence_band_eV": 2.2, "below_conduction_band_eV": 6.98}, {"charges": "0/-2", "above_valence_band_eV": null, "below_conduction_band_eV": null}]}, "ground_state": {"method": "r²SCAN", "program": "our DFT code", "energy_above_hull_meV_per_atom": 58, "magnetic_order": "none"}, "notes_on_the_results": {"notes": ["VASP then ran DD-RSH-CAM on five of the defect's structures and on the perfect cell, with the atoms held. Those are the states that were stable in r²SCAN or might become so, and the hybrid hasn't tested any other charge. The valence-band top is the perfect cell's highest level, moved by r²SCAN's step from its k-point to the true top, and the gap of 9.2 eV is DD-RSH-CAM's by our DFT code. DD-RSH-CAM's share of exact exchange falls from 100% at short range to 34% at long range, which is the inverse of the crystal's electronic permittivity, and is half way between at 0.3 Å. Where a band edge is made of d levels whose shell isn't full, DD-RSH-CAM's gap can be far too wide: by 1 to 3 eV in the monoxides from MnO to NiO (Liu et al., 2020, J. Phys.: Condens. Matter 32, 015502). In our tests it is 0.7 eV too wide in TiO₂, whose shell is empty, and in LiCoO₂, whose cobalt has no moment, it is 6.5 eV where HSE06 gives 4.2.", "The study in r²SCAN has these doubts. At a charge of −1, but for the move of the conduction-band bottom to HSE06's, electrons are bound hardly more deeply than in the perfect crystal, if at all, and may lie on the host. So that charge isn't counted. By this method a hole also traps itself in the perfect crystal, by 0.84 eV, so no more than the rest of its depth binds it to the defect. Whether a charge more negative than 0 is stable isn't known, since that turns on an energy that this method can't give. The hybrid ran only on its structures, so a level beside a charge of −1 isn't settled here either.", "As the Fermi level rises through the gap, the defect's charge seems to go from +2 to +1, then 0, then −2. (+2/+1) lies 0.90 eV above the valence-band top and 8.28 eV below the conduction-band bottom. (+1/0) lies 2.20 eV above the valence-band top and 6.98 eV below the conduction-band bottom. (0/−2) isn't settled, and came out 7.59 eV above the valence-band top and 1.59 eV below the conduction-band bottom. It takes more than one electron at once (negative U), and there the charge −1 lies 0.14 eV higher.", "Counting from the valence-band top, the study from r²SCAN's energies, in HSE06's gap of 6.8 eV, has (+1/0) at 1.27 eV; (0/−1) at 6.00 eV; (−1/−2) at 6.27 eV. That puts (+1/0) 5.52 eV, (0/−1) 0.79 eV and (−1/−2) 0.51 eV below HSE06's conduction-band bottom. That study's energy at a charge of +1 isn't plain r²SCAN's, whose self-interaction tends to spread a carrier. The trapped hole's energy is taken from its orbital, as calculated in the same structure without that carrier. Not all of that study's levels are settled.", "At a charge of 0, it has 6 O at 1.72 to 2.12 Å, where Zr had 6 O at 1.97 to 2.25 Å. At a charge of +1, with one unpaired electron and 88% of the atoms' spin on one O, it has 6 O at 1.71 to 2.09 Å, where Zr had 6 O at 1.97 to 2.25 Å, and lies 0.3 Å off the site. At a charge of −2, it has 3 O at 1.73 to 2.17 Å, where Zr had 6 O at 1.97 to 2.25 Å (of which 3 O are now 2.71 to 2.85 Å away), and lies 0.4 Å off the site. At a charge of +2, it has 5 O at 1.69 to 1.92 Å, where Zr had 6 O at 1.97 to 2.25 Å (of which 1 O is now 2.21 Å away), and lies 0.4 Å off the site, and one O atom has moved 1.2 Å off its site, and two O have formed a bond of 1.54 Å.", "At a charge of +2, DD-RSH-CAM leaves a force of 1.9 eV/Å, net of any in the perfect cell, on an atom, so that state might gain up to some tenths of an eV by relaxing. With self-interaction taken out, the study in r²SCAN traps a hole 1.27 eV from the valence-band top, at a charge of +1. Methods can differ by half an eV or more on such a carrier, even on one structure.", "In the study in r²SCAN, the last hole at a charge of +2 is bound hardly more deeply, if at all, than one that traps itself in the perfect crystal, which gains 0.84 eV with its self-interaction avoided. So it may belong or pass to the host, and that charge may not be stable."], "on_the_method": {"known_error": "This sort of defect wasn't checked systematically, but donors' levels deeper than 0.1 eV were 0.4 eV from measured ones on average, and anion vacancies' 0.2 eV."}}, "run_times": {"this_property": ["Our DFT code, r²SCAN DFPT permittivity and Born charges with their ground state (18 atoms, 45 k-points, further k-points of its own for the field's response): 13 s on 4 vCPUs (AMD EPYC 9R45).", "Our DFT code, RPA@r²SCAN dielectric matrix at one q-point with its ground state (18 atoms, 2 k-points, 964 empty bands, 150 eV screening cutoff): 22 s on 16 vCPUs (Intel Xeon).", "Our DFT code, DD-RSH-CAM single point (18 atoms, 24 k-points): 52 s on 16 vCPUs (AMD EPYC).", "Our DFT code, DD-RSH-CAM's screened stand-in single point with band energies (18 atoms, 24 k-points, bands at 3 k-points): 79 s on 16 vCPUs (Intel Xeon).", "Our DFT code, r²SCAN single point (18 atoms, 45 k-points): 8 s on 4 vCPUs (Intel Xeon 6975P-C).", "Our DFT code, HSE06 single point with band energies (18 atoms, 24 k-points, bands at 3 k-points): 52 s on 16 vCPUs (Intel Xeon).", "Our DFT code, r²SCAN single point with band energies (18 atoms, 90 k-points, bands at 4 k-points): 53 s on 4 vCPUs (AMD EPYC 7R43).", "Our DFT code, r²SCAN DFPT Γ-point phonons, permittivity and Born charges with their ground state (18 atoms, 45 k-points, further k-points of its own for the field's response): 26 s on 16 vCPUs (AMD EPYC).", "pydefect, finite-size charge corrections, 26 runs: 2 to 4 s each on 4 vCPUs, summing to 60 s.", "Its runs, timed or not, include those on the perfect crystal, and the semilocal search for the defect's structures."]}}